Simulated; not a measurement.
{"fragment": "SiCl2", "formula": "SiCl2", "covered_by": "CO*, 8 in the cell, or 7.9 a nm²", "face": "Rh(111)", "about": "Part of a network of reactions for the thermal atomic layer deposition of Rh on itself. The slab was cut from the crystal at rev-vdW-DF2's lattice (a = 3.811 Å), and is 6.6 Å thick, with its lowest 50% of atoms held. In rev-vdW-DF2's tests of this slab with Cl, CO and an adatom, a finer k-mesh than the energies' moved an energy of adsorption by up to 0.01 eV (0.6%), a wider cell (where the site was the same) by 0.04 eV (2.1%), and more held layers by 0.06 eV (3.0%), where the percentages are of those energies' mean size. The clean slab has no moment in rev-vdW-DF2, but r²SCAN+rVV10 has a magnetic state that is 3 meV an atom lower, which isn't used.", "method": "Plane-wave PAW DFT in our DFT code. rev-vdW-DF2 made the structures and vibrations, from starts that learned potentials proposed, and r²SCAN+rVV10, optB88-vdW and RPBE are single points on those structures. optB88-vdW is close kin to rev-vdW-DF2, so their agreement shows little. RPBE has no dispersion, so it binds large fragments too weakly, to the slab and to each other. A star marks what is adsorbed. Energies are electronic, with no zero-point energy unless they say so. PET-MAD ran with D3 dispersion. The slab is Rh64, with its lowest 32 atoms held, in a cell of 1.01 nm² by 22.5 Å, with a dipole correction. Its k-mesh is 2×2 shifted for structures and 3×3 shifted for energies, which are extrapolated from a Gaussian smearing of 0.2 eV. Each energy had a search for lower electronic states. rev-vdW-DF2's also tested for a magnet, and the other methods have spin only where it found one. In a bond or a structure the slab's atoms are marked (s) and the layer's (l), and z is from the slab's highest atom under the layer alone. Atoms count as bonded within 1.22 times the sum of their covalent radii plus 0.1 Å, and hollows of different stacking aren't told apart. Wavenumbers are with the slab held still, so by the reduced mass the stretch of a bond to one of its atoms is too low, by up to about half where that atom is much the lighter. The layer is held still too, so the stretch of a heavy atom's bond to one of its light atoms can be several times too low. The layer's copies are spectators, and whatever the equation names is added to them. Every structure has that same count, which stay whole on the slab but are arranged anew, and its energy is taken against the layer alone, as its own search arranged it, which needn't be the lowest way. What is added can squeeze the spectators into the rest of a small cell, which can cost more than on a wide face at this coverage. Only a metal atom that is added, bare or in a complex, may bond to spectators, and not if one of its ligands is their like. Any other bond to one counts as another species, and so as another step. Whether such a layer would form, or last at a process's temperature, isn't tested here.", "the_layer_alone_in_rev-vdW-DF2": {"copies_by_their_bonds": {"C to 3 Rh": 8}}, "known_errors": ["Against 9 binding energies of H, O and small molecules on Ru, Rh and Ir, derived from measurements, the mean absolute error was 0.33 eV (29% of the mean size) in rev-vdW-DF2, 0.49 (43%) in r²SCAN+rVV10, 0.33 (29%) in optB88-vdW and 0.29 (25%) in RPBE. In rev-vdW-DF2, all of them were too strong. RPBE's error is mostly that of NH₃ and two alkanes, which it binds too weakly or not at all. In rev-vdW-DF2, 7 differences between them of over 0.2 eV (0.61 on average) were 25% off, and 100% had the right sign. So rev-vdW-DF2 missed our pass mark (0.2 eV and 25%, with differences under 50% off and 85% right in sign). Trends between faces are barely tested. No measured case had a halogen, a precursor or a large ligand, or was on Mo or a compound.", "That check is of clean faces. Among spectators only two values were checked, water's binding among O on Ru and CO's barrier to burning among O on Rh (with 0.44 of a layer, against the measured 0.5), and the mean absolute error was 0.18 eV (20% of the mean size) in rev-vdW-DF2, 0.33 (37%) in r²SCAN+rVV10, 0.18 (21%) in optB88-vdW and 0.27 (30%) in RPBE. These are too few for a pass.", "A lower arrangement may exist. A fragment that is no step's reactant has seldom had such a start.", "Of 161 random states and tops on covered faces, a search twice as long from another seed found one lower by over 0.1 eV for 29 (18%), by 1.12 eV at most, and only a higher one for 25. It found one for 1 of the 2 that had none.", "In 14 random cases with no spin in the narrower cells, VASP's r²SCAN+rVV10 gave the saddles' heights over their two ends within 0.008 eV of this program's on average (1.0% of their mean size), and 0.04 eV at worst."], "search": "The learned potential PET-MAD relaxed 56 starts, and then 32 changes to the lowest. Some were set aside, as it bonded to a spectator (3 starts); it broke up (1 start). Another learned potential relaxed the lowest again. DFT relaxed 5 of the proposed structures.", "reaction": "SiCl2(g) → SiCl2*", "its_energy_eV": {"covered": {"rev-vdW-DF2": -2.87, "r²SCAN+rVV10": -3.54, "optB88-vdW": -2.9, "RPBE": -1.42, "range": "2.12 eV, 79% of their mean size (0.67 eV without RPBE)", "signs": "agree"}, "clean": {"rev-vdW-DF2": -3.41, "r²SCAN+rVV10": -4.01, "optB88-vdW": -3.34, "RPBE": -2.53}}, "rise_from_the_clean_face_eV": {"rev-vdW-DF2": 0.54, "r²SCAN+rVV10": 0.47, "optB88-vdW": 0.44, "RPBE": 1.11, "range": "0.67 eV, 105% of their mean size (0.10 eV without RPBE)", "signs": "agree"}, "in_rev-vdW-DF2": {"bonded": "Cl to 1 Rh; Si to 3 Rh", "bonded_on_the_clean_face": "Cl to 1 Rh; Si to 3 Rh", "bonds_to_the_slab_Å": {"Cl1–Rh(s)": [2.57], "Si2–Rh(s)": [2.28, 2.33, 2.86]}, "own_bonds_Å": {"Cl1–Si2": 2.13, "Si2–Cl3": 2.03}, "bader_charge_e": 0.66, "bader_charges_e": {"Cl1": -0.58, "Si2": 1.91, "Cl3": -0.67}, "work_function_eV": {"the_layer_alone": 7.17, "with_it": 6.66}, "wavenumbers_cm-1": "78 81 104 125 159 247 266 439 588", "to_the_nearest_spectators_Å": ["Si2–C(l) 3.04", "Cl1–O(l) 3.13", "Cl3–O(l) 3.17"], "structure_Å": "Cl1 0.00 0.00 2.49; Si2 -0.06 -2.02 1.82; Cl3 -0.17 -3.06 3.56; Rh(s) 0.06 0.12 -0.07; Rh(s) -1.26 -2.21 -0.10; Rh(s) 1.45 -2.20 0.06; C(l) 2.88 -1.39 1.38; O(l) -2.67 1.63 2.57; O(l) 0.07 -6.06 2.56"}, "run_times": ["a search for a fragment's layers with the learned potential PET-MAD (104 atoms): 1,546 s on 16 vCPUs (AMD EPYC).", "anneals by molecular dynamics, and relaxations with a learned potential, and not DFT (80 atoms): 103 s on one shared H100.", "relaxations with a learned potential, and not DFT, 2 runs (80 to 83 atoms): 1 to 3 s each on one shared H100.", "rev-vdW-DF2 relaxation of a slab in our DFT code, 9 runs (80 to 83 atoms): 43 to 139 s each on 16 vCPUs (AMD EPYC, Intel Xeon).", "rev-vdW-DF2 single point on a slab in our DFT code, with a search for lower electronic states, 4 runs (80 to 83 atoms): 22 to 773 s each on 16 vCPUs (AMD EPYC, Intel Xeon).", "a search for a fragment's poses with the learned potential PET-MAD (67 atoms): 305 s on 16 vCPUs (AMD EPYC).", "a search for a fragment's poses among spectators with the learned potential PET-MAD (83 atoms): 250 s on 16 vCPUs (AMD EPYC).", "r²SCAN+rVV10 single point on a slab in our DFT code, with a search for lower electronic states, 2 runs (80 to 83 atoms): 198 to 301 s each on 16 vCPUs (AMD EPYC, Intel Xeon).", "optB88-vdW single point on a slab in our DFT code, with a search for lower electronic states, 2 runs (80 to 83 atoms): 42 to 54 s each on 16 vCPUs (AMD EPYC).", "RPBE single point on a slab in our DFT code, with a search for lower electronic states, 2 runs (80 to 83 atoms): 61 to 120 s each on 16 vCPUs (Intel Xeon).", "rev-vdW-DF2 force constants of an adsorbate by finite differences in our DFT code (83 atoms): 358 s on 16 vCPUs (Intel Xeon)."]}